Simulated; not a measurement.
{"formula": "C6H5FeO5S", "space_group": "C2/c", "property": "Bader charges", "method": {"name": "r²SCAN+rVV10, with Bader's analysis of the density", "program": "our DFT code", "known_error": "In our tests on over 100 crystals, our DFT code's and VASP's mean charges of an element differed by 0.01 e in the median, and by about 0.3 e at most, in perchlorates, where our DFT code's match a calculation with all the electrons."}, "notes": ["Sites are numbered by element in the order of the structure's list, and are given only where an element's atoms differ by 0.05 e or more.", "A Bader charge is not an oxidation state: in a salt it's usually smaller, and in an alloy it also counts how the atoms share the space.", "Our own script averages the atoms' charges, and gives any maximum of the density on a bond between two like atoms of a non-metal or metalloid to those atoms.", "The remaining notes are on the crystal's structure and ground state.", "In a crystal of molecules, the gap in r²SCAN+rVV10 was typically 35 to 45% narrower than by G₀W₀ in our tests."], "structure": {"cell": {"a": 24.081, "b": 5.696, "c": 16.91, "beta": 133.04}, "sites": [["Fe", "8f", 0.0686, 0.1807, 0.3397], ["H", "8f", 0.0028, 0.3314, 0.0389], ["H", "8f", 0.0656, 0.1128, 0.1385], ["H", "8f", 0.2029, 0.1194, 0.6303], ["H", "8f", 0.2514, 0.3399, 0.8388], ["H", "8f", 0.2462, 0.0243, 0.2541], ["C", "8f", 0.0514, 0.2989, 0.1245], ["C", "8f", 0.0692, -0.0163, 0.4203], ["C", "8f", 0.1121, -0.0245, 0.3186], ["C", "8f", 0.1185, 0.4436, 0.1633], ["C", "8f", 0.1495, 0.3513, 0.4423], ["C", "8f", 0.2507, 0.5063, 0.8064], ["O", "8f", 0.0708, 0.1415, 0.975], ["O", "8f", 0.115, 0.3915, 0.6149], ["O", "8f", 0.1411, 0.1567, 0.8057], ["O", "8f", 0.1822, 0.367, 0.2592], ["O", "8f", 0.2018, 0.4625, 0.5081], ["S", "8f", 0.0235, 0.4018, 0.1954]], "relaxed_in": "r²SCAN+rVV10", "starting_structure": "a measured one from the Crystallography Open Database"}, "values": {"mean_charges_e": {"Fe": 0.79, "H": 0.09, "C": 0.83, "O": -1.19, "S": -0.24}, "charges_of_unlike_sites_e": {"H1": 0.14, "H2": 0.09, "H3": 0.08, "H4": 0.07, "H5": 0.07, "C1": -0.12, "C2": 0.99, "C3": 1.0, "C4": 1.67, "C5": 1.01, "C6": 0.41, "O1": -1.2, "O2": -1.23, "O3": -1.19, "O4": -1.15, "O5": -1.19}, "mean_basin_volumes_Å3": {"Fe": 9.7, "H": 6.0, "C": 8.9, "O": 18.5, "S": 22.0}}, "ground_state": {"method": "r²SCAN+rVV10", "program": "our DFT code", "energy_above_hull_meV_per_atom": 260, "magnetic_order": "none"}, "notes_on_the_results": {"notes": ["The remaining notes are on the crystal's structure and ground state.", "Its volume ends 8% smaller than in the measured structure from which it began. The calculation leaves out thermal and zero-point expansion."]}, "run_times": {"this_property": ["Our DFT code, r²SCAN+rVV10 single point with Bader charges (72 atoms, 60 k-points): 79 s on 16 vCPUs (Intel Xeon)."]}}